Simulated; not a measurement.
{"film": "amorphous Al₃O₃N", "guest": "Sn", "charge": "+2", "method": "Plane-wave PAW DFT in our DFT code, at Γ, in fixed periodic cells with one added atom of the guest. Many starts were proposed by a learned potential, and r²SCAN found every structure here, with a cutoff of 330 eV, coarse grids and a held total spin. Energies are single points at those structures, with a free spin and the program's search for lower electronic states, in r²SCAN, r²SCAN+rVV10 and PBEsol at 570 eV, and in HSE06 and DD-PBE0 at 510 eV. (The cutoffs are smooth, and the program's warnings quote their upper ends, 10% higher.) Another method may prefer another site, spin or path than r²SCAN's. DD-PBE0 is PBE0 with 1/ε∞ of exact exchange, here 0.31. A full shell with a wide gap was tested for a magnetic state only in r²SCAN. There is no spin–orbit coupling, and no thermal or zero-point term. A cell's highest filled and lowest empty Kohn–Sham levels are given where they lie at the guest, shifted for its images, which can put them outside the gap.", "cells": "The film is modelled by 6 periodic cells, with no surface, which were chosen from 12 for a low energy and a wide gap. First the learned potential PET-MAD-S 1.6 quenched them from the melt at a median rate of about 60 K/ps, with springs to keep hot anions from pairing. r²SCAN, in an earlier build of our DFT code, then aged each by keeping whichever of over 100 local disturbances lowered it, and r²SCAN+rVV10 relaxed it to zero stress. This record uses 2 of them.", "check_against_measurements": "This film and charge haven't been checked. In the method's main check, which it missed, singly charged ions' barriers in SiO₂ and As₂Se₃ were about a quarter too low. Six looser comparisons were from 56% too low to 31% too high, and four disputed or doubtful measurements were missed by factors of 2 to 9.", "known_errors": "Cells' barriers scatter by a median 21% of their mean. A missed chain leaves a barrier too high, and a missed site too low. Searched twice as hard from another seed, 11 barriers under 2.8 eV moved by a mean of 7% (37% at worst). Higher ones are usually too high: 11 moved by a mean of 12% (39% at worst), mostly downwards. The RPA, at r²SCAN's structures, differed from 113 full shells' barriers by a mean of 4%, and VASP's r²SCAN from 14 barriers by 1%. In cells four times as large, 9 barriers at charge +1 moved by a mean of 1.4%, and 3 other saddles weren't found again. Real films have rarer and deeper traps, and other defects, than a few small cells do.", "film_alone": {"atoms_in_a_cell": {"Al": 48, "N": 16, "O": 48}, "density_g_per_cm3": 3.19, "r²SCAN_permittivity_at_Γ_as_a_median_of_three_cells": {"static": 8.93, "optical": 3.19}, "gap_at_Γ_eV": {"r²SCAN": 3.8, "r²SCAN+rVV10": 3.74, "PBEsol": 3.14, "HSE06": 4.7, "DD-PBE0": 5.99}}, "definitions": "A cell's barrier is the highest top on the lowest chain of hops found that takes the guest from its lowest site to a site at least 10 Å away, and counts from the lowest site. The search, in r²SCAN, pulled the guest from the low sites in many directions, ran elastic bands between some of them, converged the saddles that mattered, and relaxed to both sides of each. The other methods were run only at the first site and r²SCAN's one or two highest tops, so they can miss their own highest. It's that atom's own barrier, with no field and no other defect. The charge is the whole cell's, and the barrier has no correction for its images. The film's strain energy is that of its atoms as they stand, with the guest taken away, over the untouched film. Its lasting change compares the last site with the first, each emptied and relaxed. Two of the film's atoms count as bonded up to 0.33 Å over their covalent radii's sum, unless both are Si, Ge, B or P and they share two or more N, O or C neighbours. A bond is listed as broken or made only if their distance also changes by over 0.5 Å, and a metal's contacts with metals, Si or Ge aren't listed.", "this_charge's_mean_energy_over_the_stablest_at_mid-gap_eV": {"r²SCAN": 0.0, "HSE06": 0.0}, "mean_barrier_eV": {"r²SCAN": 3.46, "r²SCAN+rVV10": 3.49, "PBEsol": 3.08, "HSE06": 3.3, "DD-PBE0": 3.33}, "methods_spread_percent_of_r²SCAN's": 12, "methods_agree_on_the_cells'_order": false, "rates": {"about": "log₁₀ of the rate a second of such a move, from each method's mean barrier, with an assumed prefactor of 10¹³ a second, no field, and the film and the charge unchanged. An error of 0.2 eV is 1.5 powers of ten at 400 °C.", "100 °C": {"r²SCAN": -33.7, "r²SCAN+rVV10": -34.1, "PBEsol": -28.6, "HSE06": -31.6, "DD-PBE0": -32.0, "r²SCAN's_slowest_and_fastest_cells": [-34.2, -33.3]}, "400 °C": {"r²SCAN": -12.9, "r²SCAN+rVV10": -13.1, "PBEsol": -10.1, "HSE06": -11.7, "DD-PBE0": -11.9, "r²SCAN's_slowest_and_fastest_cells": [-13.2, -12.7]}}, "by_cell": {"cell 1": {"search": "5 paths that a learned potential proposed, 454 pulls and 16 bands met 134 sites and 43 converged saddles, in 15,284 force calls, of which the last 4,664 gained little or nothing.", "barrier_eV": {"r²SCAN": 3.43, "r²SCAN+rVV10": 3.5, "PBEsol": 3.2, "HSE06": 3.13, "DD-PBE0": 3.09}, "r²SCAN": {"lowest_site": {"film's_bonds_changed": {"broken": {"Al–N": 2, "Al–O": 5}, "made": {"Al–O": 4}}, "neighbours_Å": "N 2.07, O 2.11, O 2.22, Al 2.96", "guest's_Bader_charge_e": 1.29, "cell's_moment_μB": 0, "film's_strain_energy_eV": 5.18, "atoms_within_3.6_Å_of_the_guest_xyz": "N -0.18 1.92 0.75; O -1.31 -1.02 1.31; O -1.56 -0.36 -1.54; Al -0.53 -2.60 1.27; Al 2.42 -0.35 -1.67; O 1.15 -2.06 1.79; Al -0.42 -0.59 -2.89; O 1.13 0.19 -2.79; O 1.55 0.53 2.58; O 2.49 1.44 -1.14; Al 1.12 2.16 1.99; O -0.36 -3.20 -0.44; Al -1.57 2.15 2.04; Al -0.03 3.37 -0.38; O -2.91 1.26 1.26; Al -3.06 -0.55 1.56"}, "highest_top": {"distance_from_the_lowest_site_Å": 4.2, "film's_bonds_changed_since_then": {"broken": {"Al–O": 5, "Al–N": 2}, "made": {"Al–N": 3, "Al–O": 3}}, "neighbours_Å": "O 2.04, O 2.12, N 2.16, Al 2.56", "guest's_Bader_charge_e": 1.28, "cell's_moment_μB": 0, "highest_filled_level": {"over_the_film's_valence_edge_eV": -0.35, "share_on_the_guest": 0.31}, "film's_strain_energy_eV": 7.25, "atoms_within_3.6_Å_of_the_guest_xyz": "O -1.44 1.21 -0.80; O 1.47 1.32 0.78; N -1.25 -0.51 1.68; Al 1.39 -1.99 -0.83; O 1.94 0.32 -1.94; O 0.07 -2.82 0.07; Al -2.06 1.84 0.68; Al -1.20 -2.35 1.22; O 2.66 -1.37 0.30; Al 2.98 0.36 0.69; O -1.20 -1.30 -2.68; O -1.01 2.39 1.94; O 0.57 2.93 -1.27; Al 1.32 3.04 0.33; Al 1.41 1.88 -2.43; Al -1.38 1.82 -2.51; Al -0.50 -1.14 3.32"}, "hops": [{"top_eV": 2.54, "neighbours_at_the_top_Å": "O 2.11, O 2.20, O 2.23, N 2.33", "next_site_eV": 1.68, "neighbours_there_Å": "O 2.09, O 2.09, O 2.14, O 2.59, Al 2.68", "guest_moves_Å": 2.8, "film's_largest_move_Å": 2.0, "lesser_sites_passed": 2}, {"top_eV": 3.43, "neighbours_at_the_top_Å": "O 2.04, O 2.12, N 2.16, Al 2.56", "next_site_eV": 3.02, "neighbours_there_Å": "N 2.07, O 2.10, O 2.21, O 2.23, Al 2.65", "guest_moves_Å": 2.2, "film's_largest_move_Å": 1.8, "lesser_sites_passed": 3}, {"top_eV": 3.31, "neighbours_at_the_top_Å": "N 2.10, O 2.12, O 2.13, Al 3.19", "next_site_eV": 1.99, "neighbours_there_Å": "O 2.13, N 2.15, N 2.16, Al 2.61, Al 3.10", "guest_moves_Å": 2.1, "film's_largest_move_Å": 2.6, "lesser_sites_passed": 5}, {"top_eV": 3.05, "neighbours_at_the_top_Å": "N 2.08, N 2.17, N 2.42, Al 2.60, Al 2.94", "next_site_eV": 2.59, "neighbours_there_Å": "N 2.09, N 2.12, Al 2.59, N 2.63, Al 2.94", "guest_moves_Å": 1.0, "film's_largest_move_Å": 1.5}, {"top_eV": 3.07, "neighbours_at_the_top_Å": "N 1.99, N 2.29, O 2.46, Al 2.62, Al 2.66, N 2.66", "next_site_eV": 1.81, "neighbours_there_Å": "N 1.99, N 2.31, N 2.34, Al 2.67", "guest_moves_Å": 1.7, "film's_largest_move_Å": 0.9}, {"top_eV": 2.1, "neighbours_at_the_top_Å": "N 2.05, O 2.26, N 2.59, Al 2.75", "next_site_eV": 1.29, "neighbours_there_Å": "O 2.12, N 2.33, O 2.44, N 2.52", "guest_moves_Å": 1.4, "film's_largest_move_Å": 0.9, "lesser_sites_passed": 1}], "film's_bonds_changed_at_the_end": {"broken": {"Al–O": 9, "Al–N": 3}, "made": {"Al–O": 10, "Al–N": 2}}, "lasting_change_in_the_film_eV": -1.16}}, "cell 2": {"search": "6 paths that a learned potential proposed, 446 pulls and 22 bands met 172 sites and 52 converged saddles, in 18,406 force calls, of which the last 324 gained little or nothing.", "barrier_eV": {"r²SCAN": 3.5, "r²SCAN+rVV10": 3.47, "PBEsol": 2.95, "HSE06": 3.46, "DD-PBE0": 3.57}, "r²SCAN": {"lowest_site": {"film's_bonds_changed": {"broken": {"Al–O": 8, "Al–N": 1}, "made": {"Al–O": 9}}, "neighbours_Å": "O 2.14, N 2.18, N 2.65", "guest's_Bader_charge_e": 1.27, "cell's_moment_μB": 0, "lowest_empty_level": {"over_the_film's_valence_edge_eV": 2.9, "share_on_the_guest": 0.46}, "film's_strain_energy_eV": 3.74, "atoms_within_3.6_Å_of_the_guest_xyz": "O 0.71 -0.66 1.91; N 1.75 -1.19 -0.53; N 1.11 1.43 -1.94; Al 2.29 -1.24 1.32; O -0.82 -2.32 -1.66; Al 2.24 -0.06 -1.98; Al -0.35 2.55 -1.63; O 2.31 2.12 0.29; O -0.20 2.43 2.00; O -1.91 1.69 -1.87; Al 0.93 -2.88 -1.09; Al -2.35 -2.21 -0.63; O -3.11 -0.68 -1.17; Al -3.19 1.08 -0.69; Al -0.30 -0.94 3.32"}, "highest_top": {"distance_from_the_lowest_site_Å": 1.9, "film's_bonds_changed_since_then": {"broken": {"Al–O": 12}, "made": {"Al–O": 11, "Al–N": 1}}, "neighbours_Å": "O 2.12, N 2.14, O 2.34, O 2.49, Al 2.86", "guest's_Bader_charge_e": 1.33, "cell's_moment_μB": 0, "highest_filled_level": {"over_the_film's_valence_edge_eV": 0.1, "share_on_the_guest": 0.34}, "lowest_empty_level": {"over_the_film's_valence_edge_eV": 2.57, "share_on_the_guest": 0.4}, "film's_strain_energy_eV": 4.56, "atoms_within_3.6_Å_of_the_guest_xyz": "O 1.36 -0.92 -1.33; N 1.49 1.52 -0.22; O -1.42 1.85 0.01; O -0.43 -2.42 0.39; Al 2.76 -0.09 -0.31; Al 0.14 2.82 0.13; O -1.18 -0.16 2.59; Al -1.58 -1.65 1.73; O -2.73 -0.77 0.72; Al -0.86 -2.69 -1.40; Al 1.32 -2.71 1.01; N 2.63 -1.39 1.17; Al -2.77 1.07 1.24; Al -1.54 2.21 -1.80; O -2.30 -1.77 -1.78; Al 1.54 2.32 -2.02"}, "hops": [{"top_eV": 2.01, "top_is": "the highest point of a pull or a band, as no saddle converged", "neighbours_at_the_top_Å": "O 2.01, O 2.32, Al 2.95", "next_site_eV": 0.95, "neighbours_there_Å": "O 2.06, O 2.19, O 2.34, O 2.49, Al 3.04", "guest_moves_Å": 1.4, "film's_largest_move_Å": 1.0}, {"top_eV": 1.63, "neighbours_at_the_top_Å": "O 2.05, O 2.20, O 2.29, O 2.51, Al 3.13, Al 3.19", "next_site_eV": 0.95, "neighbours_there_Å": "O 2.03, O 2.06, O 2.35, Al 2.87", "guest_moves_Å": 0.9, "film's_largest_move_Å": 2.3, "lesser_sites_passed": 1}, {"top_eV": 3.5, "neighbours_at_the_top_Å": "O 2.12, N 2.14, O 2.34, O 2.49, Al 2.86", "next_site_eV": 2.73, "neighbours_there_Å": "O 2.03, N 2.25, O 2.30, O 2.54, Al 2.76", "guest_moves_Å": 3.5, "film's_largest_move_Å": 2.1, "lesser_sites_passed": 2}, {"top_eV": 3.38, "neighbours_at_the_top_Å": "O 2.13, O 2.27, O 2.33, O 2.62, Al 3.19", "next_site_eV": 0.64, "neighbours_there_Å": "O 2.14, N 2.18, O 2.23, O 2.48, Al 2.73", "guest_moves_Å": 5.0, "film's_largest_move_Å": 2.1, "lesser_sites_passed": 6}, {"top_eV": 1.99, "neighbours_at_the_top_Å": "O 2.10, O 2.13, N 2.17, Al 2.75", "next_site_eV": 0.77, "neighbours_there_Å": "O 2.01, O 2.14, N 2.28, Al 2.77", "guest_moves_Å": 0.8, "film's_largest_move_Å": 2.1, "lesser_sites_passed": 1}, {"top_eV": 2.4, "neighbours_at_the_top_Å": "O 1.94, O 2.27, O 2.54, Al 2.85, Al 2.91", "next_site_eV": 1.5, "neighbours_there_Å": "O 1.97, O 2.37, O 2.45, O 2.57, O 2.58", "guest_moves_Å": 2.7, "film's_largest_move_Å": 1.0}], "film's_bonds_changed_at_the_end": {"broken": {"Al–O": 14, "Al–N": 1}, "made": {"Al–O": 21, "Al–N": 2}}, "lasting_change_in_the_film_eV": 0.78}}}, "doubts": ["Some of these results are doubtful; see the notes after them."], "notes_on_the_results": {"doubts": ["In cell 2 the guest leaves the film damaged, so a lower way probably exists, which may be a collective one.", "The search in cell 2 was still finding lower chains or sites near its end."]}, "run_times": ["further relaxations at one charge, in r²SCAN at the searches' cutoff, in our DFT code, 2 runs (113 atoms): 49 s each on one H100.", "a stretch of the search for hops, in r²SCAN at the searches' cutoff, in our DFT code, 6 runs (113 atoms): 359 to 919 s each on one H100.", "searches for saddles and their ends with a learned potential, and not DFT, 4 runs (113 atoms): 445 to 721 s each on one shared H100.", "saddles from proposed paths, in r²SCAN at the searches' cutoff, in our DFT code, 2 runs (113 atoms): 111 to 115 s each on one H100.", "bands that could complete a lower chain, in r²SCAN at the searches' cutoff, in our DFT code, 2 runs (113 atoms): 29 to 39 s each on one H100.", "single points in r²SCAN, with the search for lower states, in our DFT code, 8 runs (112 to 113 atoms): 104 to 327 s each on 8 vCPUs (AMD EPYC 9755).", "single points in r²SCAN, then r²SCAN+rVV10, then PBEsol, with the search for lower states, in our DFT code, 6 runs (113 atoms): 80 to 94 s each on 8 vCPUs (AMD EPYC 9755).", "single points in HSE06, then DD-PBE0, with the search for lower states, in our DFT code, 6 runs (113 atoms): 15 to 18 s each on one H100.", "relaxations of the film with the guest taken out, in r²SCAN at the searches' cutoff, in our DFT code, 2 runs (112 atoms): 198 to 242 s each on 4 vCPUs (AMD EPYC 9755)."]}